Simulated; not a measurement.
{"formula": "Fe6Sn23", "space_group": "Fm-3m", "property": "orbital make-up of the electronic states", "method": {"name": "r²SCAN, with Löwdin's projections of the states", "program": "our DFT code", "known_error": "In our tests on 61 crystals, our DFT code and VASP agreed within 0.05 eV on a centre and 1 point on a share nine times in ten, but another choice of orbitals often changes a share by 10 to 60% of itself, and typically moves a centre by 0.1 eV, or by 0.3 for an early metal's d and 0.7 for a metal's p."}, "notes": ["Our DFT code projects the states on free atoms' orbitals, made orthogonal by Löwdin's method, and our own script averages over energy, so counts and shares are approximate.", "A shell's centre is the mean energy of the middle 80% of its filled states, over all its element's atoms, and its marks are the means around their 10% and 90% points. Its count includes its share of the bonds, so a formally empty shell has one too.", "Energies are from the Fermi level, and states are counted down to −12 eV, or −17 for Sn 5s and Sn 5p. A shell may have gaps between its marks, so its centre is a mean and needn't be a level. Weight in a distant band can pull a mark far out, and the centre too.", "Densities of states are of both spins, and are converged to about 5%, except beside narrow peaks and in dips. Those at the Fermi level are averaged over about 0.1 eV, so beside a steep edge they take in its tail.", "The rest of the states lies in shells that aren't named, such as most elements' outer s, or in no orbital, as between the atoms. Most metals' empty p shells aren't projected on, so their neighbours' counts and shares take in part of that weight.", "These states are calculated without spin–orbit coupling, which would split Sn 5p.", "The remaining notes are on the crystal's structure and ground state.", "r²SCAN puts the magnetic metals Cr, Fe and Co too low in energy beside many of their compounds, so one that has been made can seem unstable, most of all where that element is among its competing phases. r²SCAN puts grey tin, the reference for Sn, about 0.1 eV per atom too far below white tin, the metal (against the real difference in Mehl et al., arXiv:2010.07168). So a metal's formation energy can be about 0.1 eV too high for each Sn atom, as our fit to measured intermetallics also finds, with a wide scatter. That changes its energy above the hull only where elemental Sn is a competing phase.", "r²SCAN can give a metal moments that are too large, or that the real one lacks, and can choose the wrong order."], "caution": "The crystal's structure or ground state is in some doubt; see the notes after the results.", "values": {"filled_shells": {"Fe 3d": {"electrons_per_atom": 6.8, "centre_eV": -2.64, "lower_mark_eV": -4.2, "upper_mark_eV": -0.7}, "Sn 5s": {"electrons_per_atom": 1.6, "centre_eV": -6.86, "lower_mark_eV": -10.2, "upper_mark_eV": -2.0}, "Sn 5p": {"electrons_per_atom": 2.5, "centre_eV": -3.45, "lower_mark_eV": -8.5, "upper_mark_eV": -0.7}}, "states_at_the_fermi_level_per_eV_per_atom": 0.55, "mean_states_per_eV_per_atom_in_ranges_from_the_fermi_level": {"−1.5 to 0 eV": 0.62, "−0.3 to 0 eV": 0.5, "0 to 0.3 eV": 0.61, "0 to 1.5 eV": 0.6}, "shares_at_the_fermi_level_percent": {"Sn 5p": 46, "Fe 3d": 38, "Sn 5s": 11, "the rest": 5}, "states_at_the_fermi_level_per_eV_per_atom_of_its_element": {"Fe 3d": 1.02, "Sn 5s": 0.074, "Sn 5p": 0.32}}, "structure": {"cell": {"a": 13.877}, "sites": [["Fe", "24e", 0.2599, 0, 0], ["Sn", "4a", 0, 0, 0], ["Sn", "8c", 0.25, 0.25, 0.25], ["Sn", "32f", 0.3853, 0.3853, 0.3853], ["Sn", "48h", 0, 0.171, 0.171]], "relaxed_in": "r²SCAN", "starting_structure": "a calculated one from the Open Quantum Materials Database"}, "ground_state": {"method": "r²SCAN", "program": "our DFT code", "energy_above_hull_meV_per_atom": 239, "magnetic_order": "antiferromagnetic"}, "notes_on_the_results": {"notes": ["Within 1.5 eV of the Fermi level the density of states, per eV and atom and averaged over about 0.1 eV, is highest (0.78) at −1.45 eV. Within 1.5 eV of the Fermi level it is lowest (0.50) at −0.15 eV.", "The remaining notes are on the crystal's structure and ground state.", "In its magnetic order, a distortion strains the crystal by up to 0.2% and shifts atoms by up to 0.04 Å, which is averaged out in the structure that is given."]}, "run_times": {"this_property": ["Our DFT code, r²SCAN single point with density of states (58 atoms, 48 k-points, 245-point k-mesh for the density of states, spin-polarised): 7.1 min on 16 vCPUs (AMD EPYC)."]}}